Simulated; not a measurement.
{"formula": "NaCrSe2", "space_group": "R-3m", "property": "phonon spectrum", "method": {"name": "harmonic phonons by finite displacements in r²SCAN", "program": "The DFT code for the forces and phonopy 4.13 for the interpolation, with our own scripts for the force constants and sums", "known_error": "In our tests of r²SCAN on magnetic insulators, mostly with a U, the highest optical frequency at Γ, without any longitudinal shift, was typically 1% from the measured one and at worst 35% (17 crystals), and the entropy, which lacks the spins' part, up to 22% too low (4)."}, "notes": ["The force constants are from frozen waves at 8 distinct wavevectors, on a superlattice that is at least 15 Å across.", "The LO–TO splitting is from Born charges and ε∞ found by perturbation theory with PBEsol+U, on the crystal as relaxed in PBEsol+U, with a U of 2.8 eV on Cr, so the longitudinal modes and the highest frequency are less sure than the rest.", "The optical frequencies at Γ are without the shift of the longitudinal modes.", "The sums over the modes are given whether or not the crystal survives to each temperature, and leave out anharmonicity, thermal expansion and the spins' part.", "An instability between the calculated wavevectors could be missed, as could a weak one to a uniform strain.", "The Debye temperature is that of a Debye spectrum with the same mean frequency, and can lie far from the usual one, which rests on the sound waves.", "The dispersion's lines are in the reciprocal axes of the conventional cell, and run from Γ up to the wave that doubles the primitive cell. A point with * is interpolated, which is least sure for the lowest branches, and can make a real mode imaginary. At ζ = 0 the longitudinal modes have their shift for that direction.", "Wavevectors q are in the reciprocal axes of the conventional cell.", "The remaining notes are on the crystal's structure and ground state.", "r²SCAN can choose the wrong magnetic order, or give one to a crystal that really has none."], "caution": "The crystal's structure or ground state is in some doubt; see the notes after the results.", "values": {"has_imaginary_modes": false, "highest_frequency_cm-1": 283, "optical_frequencies_at_gamma_cm-1": [131, 131, 147, 147, 180, 186, 238, 238, 277], "highest_longitudinal_frequency_at_gamma_cm-1": 280, "frequencies_at_zone_boundary_cm-1": {"q = (0, 0, 3/2)": [44, 44, 73, 109, 109, 157, 159, 159, 236, 237, 237, 283], "q = (0, 1/2, 1)": [94, 97, 140, 142, 143, 148, 172, 181, 183, 227, 230, 279], "q = (1/2, 0, 1/2)": [114, 114, 116, 138, 141, 153, 162, 185, 199, 226, 228, 271]}, "dispersion_cm-1": {"(ζ, 0, 0)": {"ζ = 0": [0, 0, 0, 131, 138, 147, 147, 180, 186, 238, 261, 277], "ζ = 3/8*": [99, 102, 116, 132, 141, 160, 163, 180, 194, 226, 230, 277], "ζ = 3/4": [61, 69, 102, 136, 150, 155, 165, 174, 184, 230, 244, 266], "ζ = 9/8*": [52, 56, 71, 110, 130, 155, 159, 165, 209, 234, 255, 274], "ζ = 3/2": [94, 97, 140, 142, 143, 148, 172, 181, 183, 227, 230, 279]}, "(ζ, ζ, 0)": {"ζ = 0": [0, 0, 0, 131, 138, 147, 147, 180, 186, 238, 261, 277], "ζ = 1/6*": [68, 92, 121, 128, 138, 151, 161, 183, 188, 229, 246, 268], "ζ = 1/4": [94, 117, 128, 146, 153, 160, 171, 177, 178, 226, 239, 257], "ζ = 1/3*": [111, 129, 131, 134, 156, 158, 169, 182, 184, 221, 246, 247], "ζ = 1/2": [94, 97, 140, 142, 143, 148, 172, 181, 183, 227, 230, 279]}, "(0, 0, ζ)": {"ζ = 0": [0, 0, 0, 131, 131, 147, 147, 186, 222, 238, 238, 280], "ζ = 3/8*": [15, 15, 26, 127, 127, 150, 150, 181, 225, 238, 238, 280], "ζ = 3/4*": [29, 29, 49, 119, 119, 154, 154, 172, 230, 237, 237, 281], "ζ = 9/8*": [40, 40, 66, 112, 112, 158, 158, 162, 234, 237, 237, 283], "ζ = 3/2": [44, 44, 73, 109, 109, 157, 159, 159, 236, 237, 237, 283]}}, "density_of_states": {"bin_width_cm-1": 20, "percent_of_modes": [0, 1, 2, 4, 6, 8, 15, 15, 13, 12, 0, 13, 5, 7, 0]}, "mean_frequency_cm-1": 166, "mean_frequency_by_element_cm-1": {"Na": 153, "Cr": 217, "Se": 147}, "debye_temperature_of_the_mean_frequency_K": 318, "widest_gap_cm-1": 0, "zero_point_energy_meV_per_atom": 30.9, "vibrational_free_energy_meV_per_atom": {"50 K": 30, "100 K": 27, "200 K": 9, "298 K": -20, "600 K": -152, "1000 K": -387}, "vibrational_entropy_J_per_K_mol_atoms": {"50 K": 2.7, "100 K": 10.4, "200 K": 23.8, "298 K": 32.9, "600 K": 49.8, "1000 K": 62.5}, "isochoric_heat_capacity_J_per_K_mol_atoms": {"50 K": 6.5, "100 K": 15.8, "200 K": 22.0, "298 K": 23.5, "600 K": 24.6, "1000 K": 24.8}, "isochoric_specific_heat_at_298_K_J_per_g_K": 0.404, "mean_on_site_force_constant_N_per_m": {"Na": 33, "Cr": 156, "Se": 111}, "rms_displacement_along_one_axis_at_298_K_Å": {"Na": 0.13, "Cr": 0.081, "Se": 0.087}, "rms_displacement_along_one_axis_at_0_K_Å": {"Na": 0.071, "Cr": 0.042, "Se": 0.041}, "rms_displacement_by_axis_at_298_K_Å": {"Na": {"c": 0.123, "perpendicular to c": 0.133}, "Cr": {"c": 0.09, "perpendicular to c": 0.077}, "Se": {"c": 0.09, "perpendicular to c": 0.085}}}, "structure": {"cell": {"a": 3.762, "c": 20.287}, "sites": [["Na", "3a", 0, 0, 0], ["Cr", "3b", 0, 0, 0.5], ["Se", "6c", 0, 0, 0.2342]], "relaxed_in": "r²SCAN", "starting_structure": "a measured one from the Crystallography Open Database"}, "ground_state": {"method": "r²SCAN", "program": "dft", "energy_above_hull_meV_per_atom": 0, "magnetic_order": "ferromagnetic", "kind_of_order_is_decided_in_this_method": false}, "notes_on_the_results": {"notes": ["The zone's boundary is listed only where a wave doubles the cell. The softest mode there has 74% of its kinetic energy on Se and 26% on Cr, and moves the atoms mostly perpendicular to c.", "The spectrum has no gap wider than 6 cm⁻¹.", "The forces are those of its calculated ferromagnetic order at 0 K.", "The remaining notes are on the crystal's structure and ground state.", "The magnetic order is undecided, since the lowest states are too close to rank with confidence.", "The gap depends on the order: in r²SCAN and on the same k-points, another state, with opposed spins and no net moment, has a gap that is 0.25 eV wider.", "Without a U, the gap in r²SCAN of a compound with moments on an open d shell can be several times too narrow."]}, "run_times": {"this_property": ["r²SCAN single point, 7 runs (4 atoms, 256 k-points, spin-polarised): 9 to 22 s each on 4 vCPUs (AMD EPYC), summing to 2.2 min.", "r²SCAN single point, 27 runs (spin-polarised): from 12 s (8 atoms, 128 k-points) to 33 s (16 atoms, 64 k-points) on 16 vCPUs (AMD EPYC), summing to 10 min.", "PBEsol+U single point, 3 runs (4 atoms, spin-polarised): from 5 s (108 k-points) to 9 s (512 k-points) on 4 vCPUs (AMD EPYC), summing to 22 s.", "PBEsol+U relaxation (4 atoms, 256 k-points, spin-polarised, 5 steps): 11 s on 4 vCPUs (AMD EPYC).", "PBEsol+U single point with band energies, 3 runs (4 atoms, 500 k-points, spin-polarised): from 8 s (bands at 11 k-points) to 10 s (bands at 155 k-points) on 4 vCPUs (AMD EPYC), summing to 27 s.", "PBEsol+U DFPT permittivity and Born charges with their ground state (4 atoms, 256 k-points, 500-point k-mesh for the density and further k-points of its own for the field's response, spin-polarised): 2.0 min on 4 vCPUs (AMD EPYC).", "phonopy, phonon spectrum and thermal properties from given force constants (4 atoms): 2 s on 4 vCPUs (AMD EPYC).", "phonopy, phonon density of states from given force constants (4 atoms): 2 s on 4 vCPUs (AMD EPYC).", "phonopy, phonon dispersion from given force constants (4 atoms): 2 s on 4 vCPUs (AMD EPYC).", "Together these used 3.0 vCPU-hours."]}}